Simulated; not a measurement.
{"material": "amorphous C₅₃Si₃₈H₉ at 2.538 g/cm³", "nominal_atomic_percent": {"C": 53.0, "H": 9.0, "Si": 38.0}, "how_its_cells_were_made": "Learned potentials (NEPs) cooled 6 melts of about 109 atoms (starting temperature 3800 to 4000 K) at 8.8 to 530 K/ps, at the stated density. Of several coolings of each, the amorphous one of lowest energy was annealed by the learned potential PET-MAD. The amorphous ones were 6 from the NEP fitted to PBEsol. VASP, in r²SCAN+rVV10 without spin, then relaxed each glass's atoms at 0 K. Springs hindered gas molecules from forming while it was hot. The density is an input. So fast a quench leaves far more dangling bonds than a real film has, and the composition may really crystallise or unmix.", "cells": 6, "density": {"method": "It's an input.", "g_per_cm3": 2.54}, "pressure": {"method": "The static pressure at that density, in r²SCAN+rVV10 by our DFT code.", "known_error": "It was within 1.5 GPa of VASP's in 19 films. It depends on the quench, and isn't a prediction of a deposited film's stress.", "gpa": -6.0}, "thermal_conductivity": {"method": "Calculated by the harmonic theory of Allen and Feldman, in r²SCAN+rVV10 without spin, by our plane-wave PAW DFT code. That relaxed each cell's atoms again at its volume, to 0.003 eV/Å, and found its force constants by perturbation theory, at 500 eV and the k-point (¼, ¼, ¼). They were interpolated to 4×4×4 wavevectors, with the long-ranged forces of the Born charges. Those forces are left out in cells 1, 2, 3, 4 and 5, where the filled and empty levels at that k-point, which may be a defect's, lie within 0.5 eV, and the levels there are smeared by 0.05 eV. A mode's diffusivity sums its couplings to the others by the heat flux, and we gave that sum's delta function a Gaussian's standard deviation of 1.8 meV, which is four spacings of the lower half of the modes. The modes have Bose–Einstein statistics, and the structure is frozen at every temperature. Anharmonicity, the long free paths of sound waves, any electrons' heat and a film's interfaces are left out.", "known_error": "It failed its check, and can read far too low. For 17 films of silicon nitride, silicon and carbon at room temperature, it gave a median 0.7 of the measured value, and 0.4 to 1.0 for eight in ten. It told them apart no better than one constant does. Hydrogenated silicon came out at a third of the measured value, and a bulk diamond-like carbon at under a tenth. Three carbon films read 0.8 to 1.5 at room temperature, and 0.4 to 0.9 at 100 K.", "numerical_tests": "In tests on ten networks' cells, more k-points moved the value at 300 K by 1% or less, and the Born charges' forces by up to 3%. Twice the atoms raised silicon's by 11%. VASP's force constants, with our own sum, agreed within about 1% in one cell.", "cautions": ["Some of these results are doubtful; see the notes after them."], "at_300_k_w_per_m_k": 1.19, "its_standard_error_over_the_cells": 0.02, "by_cell_at_300_k_w_per_m_k": {"1": 1.22, "2": 1.14, "3": 1.14, "4": 1.23, "5": 1.15, "6": 1.25}, "thermal_diffusivity_at_300_k_mm2_per_s": 0.599, "by_temperature_w_per_m_k": {"100 K": 0.488, "150 K": 0.765, "200 K": 0.961, "250 K": 1.1, "300 K": 1.19, "400 K": 1.3, "500 K": 1.37, "600 K": 1.4}, "notes_on_the_results": {"cautions": ["In cells 1, 2, 4, 5 and 6, halving or doubling the Gaussian changes the value at 300 K by 11 to 14%.", "In every cell, halving or doubling the Gaussian changes the value at 100 K by 20 to 29%."]}}, "minimum_thermal_conductivity": {"method": "Cahill and Pohl's formula, for comparison, with the speeds of sound from Voigt's averages of VASP's r²SCAN+rVV10 elastic constants. For those a learned potential proposed how the ions follow a strain.", "known_error": "For 17 films, the value at 300 K was a median 0.75 of the measured one, and 0.55 to 1.5 for eight in ten. It told them apart no better than one constant does.", "longitudinal_and_transverse_speeds_km_per_s": [10.1, 6.27], "at_300_k_w_per_m_k": 1.6, "at_high_temperature_w_per_m_k": 2.5}, "thermodynamics": {"method": "Our harmonic sums over the same r²SCAN+rVV10 modes of our DFT code, at constant volume.", "known_error": "They weren't checked against measurements. They leave out anharmonicity, expansion, the glass transition and the configurational entropy.", "heat_capacity_j_per_g_k": {"100 K": 0.162, "150 K": 0.336, "200 K": 0.506, "250 K": 0.656, "300 K": 0.783, "400 K": 0.97, "500 K": 1.09, "600 K": 1.17}, "vibrational_entropy_at_300_k_j_per_k_and_mole_of_atoms": 9.32, "zero_point_energy_mev_per_atom": 124.0}, "vibrations": {"method": "Our sums over the same harmonic r²SCAN+rVV10 modes and Allen–Feldman diffusivities of our DFT code, with the cells pooled. A participation ratio is 1 where all atoms share a mode's energy equally.", "known_error": "They weren't checked against measurements. In four cells of various glasses, VASP's wavenumbers agreed within about 5 cm⁻¹ (root mean square). So small a cell describes the lowest band poorly, and overstates a localised mode's participation ratio.", "columns": ["per cent of the modes", "their mean diffusivity in mm²/s", "per cent of the conductivity at 300 K", "their mean participation ratio at Γ", "per cent of the infrared intensity at Γ, by the Born charges of cell 6"], "by_wavenumber_per_cm": {"0 to 200": [5.3, 1.968, 31.3, 0.36, 0.4], "200 to 400": [24.6, 0.727, 47.0, 0.39, 2.8], "400 to 600": [21.3, 0.388, 16.9, 0.38, 13.4], "600 to 800": [22.1, 0.134, 4.0, 0.22, 45.6], "800 to 1000": [15.7, 0.058, 0.8, 0.1, 27.2], "1000 to 1200": [5.3, 0.011, 0.0, 0.04, 5.4], "1200 to 1400": [1.7, 0.003, 0.0, 0.02, 0.2], "1400 to 1600": [0.8, 0.001, 0.0, 0.02, 0.8], "1800 to 2000": [0.1, 0.007, 0.0, 0.02, 3.8], "2000 to 2200": [0.1, 0.0, 0.0, 0.01, 0.0], "2200 to 2400": [0.1, 0.0, 0.0, 0.01, 0.0], "2600 to 2800": [0.1, 0.0, 0.0, 0.01, 0.0], "2800 to 3000": [1.9, 0.0, 0.0, 0.01, 0.3], "3000 to 3200": [0.9, 0.001, 0.0, 0.01, 0.1]}}, "run_times": ["r²SCAN+rVV10 relaxation, perturbation theory and Allen–Feldman sums in our DFT code, 5 runs (108 to 111 atoms): 515 to 639 s each on 16 vCPUs (AMD EPYC).", "r²SCAN+rVV10 relaxation, perturbation theory with a field and Allen–Feldman sums in our DFT code (110 atoms): 689 s on 16 vCPUs (AMD EPYC)."]}